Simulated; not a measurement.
{"formula": "NaH2PO2", "space_group": "C2/m", "property": "effective masses", "method": {"name": "r²SCAN+rVV10 without spin–orbit coupling or phonons, as the bare bands' conductivity masses, averaged over each edge's carriers at 300 K", "program": "The DFT code and BoltzTraP2 26.3.1", "known_error": "We have no test on bands as narrow as its holes', whose masses depend strongly on the functional, and whose real carriers often hop as small polarons, while in our tests the electrons' masses of 12 semiconductors were 8% off HSE06's."}, "notes": ["The layers lie in the ab plane.", "A carrier's mass is the harmonic mean over directions.", "The distance to the next band is the least at one k-point, among the states within 0.1 eV of the edge.", "Coordinates of k are in the reciprocal axes of the conventional cell.", "The remaining notes are on the crystal's structure and ground state.", "The gap in r²SCAN+rVV10 is typically 20 to 30% too narrow, by our tests."], "caution": "The crystal's structure or ground state is in some doubt; see the notes after the results.", "structure": {"cell": {"a": 10.96, "b": 6.567, "c": 5.136, "beta": 114.01}, "sites": [["Na", "4g", 0, 0.2517, 0], ["H", "8j", 0.1553, 0.1689, 0.5261], ["P", "4i", 0.194, 0, 0.7141], ["O", "4i", 0.1107, 0, 0.8859], ["O", "4i", 0.3438, 0, 0.8653]], "relaxed_in": "r²SCAN+rVV10", "starting_structure": "a calculated one from the Alexandria database"}, "values": {"electron_mass_mₑ": 1.1, "electron_masses_by_direction_mₑ": {"along b": 0.62, "at 5° from the normal to the ab plane": 1.1, "at 5° from a": 5.5}, "electron_mass_within_layers_mₑ": 1.1, "electron_density_of_states_mass_mₑ": 1.9, "effective_density_of_conduction_states_at_300_K_per_cm3": 6.3e+19, "conduction_bottom_at": "zone-boundary point k = (1, 0, 0)", "distance_to_the_next_conduction_band_eV": 0.51, "hole_mass_mₑ": 7.0, "hole_masses_by_direction_mₑ": {"normal to the ab plane": 5.3, "along b": 7.2, "along a": 9.6}, "hole_mass_within_layers_mₑ": 8.2, "hole_density_of_states_mass_mₑ": 6.4, "effective_density_of_valence_states_at_300_K_per_cm3": 4e+20, "valence_top_at": "Γ", "distance_to_the_next_valence_band_eV": 0.13}, "ground_state": {"method": "r²SCAN+rVV10", "program": "dft", "energy_above_hull_meV_per_atom": 79, "magnetic_order": "none"}, "notes_on_the_results": {"notes": ["The remaining notes are on the crystal's structure and ground state.", "The crystal's relaxation moved far from the starting structure."]}, "run_times": {"this_property": ["r²SCAN+rVV10 single point with band energies, 5 runs (12 atoms, 60 k-points): from 5 s (bands at 255 k-points) to 9 s (bands at 293 k-points) on 16 vCPUs, summing to 35 s.", "BoltzTraP2, band interpolation and Boltzmann transport (12 atoms, 4 bands, 603 irreducible k-points): 7 s on 4 vCPUs (Intel Xeon).", "Together these used 9.8 vCPU-minutes."]}}